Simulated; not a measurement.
{"material": "amorphous In₁₅S₈₅", "nominal_atomic_percent": {"In": 15.0, "S": 85.0}, "how_its_cells_were_made": "A learned potential (a NEP) cooled 6 melts of about 100 atoms (starting temperature 1200 K) at 0.7 to 2.1 K/ps, under 0.3 GPa, and another, PET-MAD, annealed them. VASP, in r²SCAN+rVV10 without spin, then relaxed each glass's atoms and volume at 0 K. The melts were cooled under a load, which was chosen to bring six trial glasses near their measured densities. So fast a quench leaves more disorder than a real glass has, and the composition may really crystallise or unmix.", "cell": "Number 3 of 6. One cell's values scatter about the glass's.", "atoms_in_the_cell": {"In": 16, "S": 88}, "structure": {"method": "A learned potential's quench, last relaxed in r²SCAN+rVV10 by our DFT code.", "cubic_cell_side_angstrom": 13.86, "positions_angstrom": {"In": [[10.19, 6.28, 5.12], [12.22, 12.5, 4.76], [8.89, 13.64, 5.52], [9.55, 9.89, 5.05], [12.95, 9.03, 4.77], [3.38, 8.51, 5.58], [8.46, 11.44, 8.16], [13.86, 5.28, 4.54], [11.17, 2.62, 5.36], [7.64, 3.75, 2.65], [1.21, 1.85, 3.57], [4.11, 4.29, 5.41], [7.68, 3.32, 6.25], [6.22, 10.98, 5.49], [6.64, 7.1, 4.98], [5.19, 0.93, 5.37]], "S": [[10.08, 8.71, 12.78], [12.4, 2.43, 9.35], [11.27, 11.81, 12.15], [0.97, 9.83, 13.34], [10.47, 2.82, 10.15], [4.6, 6.57, 6.54], [13.43, 6.85, 9.03], [3.12, 3.77, 11.77], [11.19, 8.36, 6.37], [8.05, 5.56, 0.35], [0.66, 13.23, 3.48], [12.03, 3.11, 0.81], [6.36, 7.58, 9.43], [2.54, 0.07, 13.42], [10.91, 0.55, 3.94], [5.99, 8.9, 11.1], [1.24, 9.04, 1.32], [11.15, 11.45, 0.34], [0.21, 11.12, 5.92], [9.87, 4.1, 3.6], [10.21, 7.87, 9.57], [5.71, 0.92, 0.94], [13.86, 10.54, 7.89], [6.86, 7.36, 0.89], [5.8, 5.11, 3.56], [7.31, 4.79, 10.94], [0.47, 3.91, 2.61], [3.23, 12.24, 6.58], [0.61, 6.51, 10.9], [5.26, 7.17, 13.58], [2.61, 1.99, 0.54], [2.31, 9.32, 10.48], [5.31, 13.63, 11.21], [6.37, 11.67, 13.85], [5.22, 9.11, 4.0], [1.24, 2.57, 7.06], [11.19, 6.29, 1.5], [7.65, 1.55, 0.83], [9.31, 7.44, 11.34], [8.01, 1.27, 12.44], [7.32, 1.66, 4.23], [12.2, 0.55, 8.61], [2.52, 12.58, 1.05], [0.84, 12.12, 8.9], [2.82, 9.99, 12.33], [4.12, 5.62, 0.5], [10.29, 3.1, 13.61], [12.67, 1.13, 0.77], [6.81, 13.09, 7.07], [7.69, 9.44, 6.91], [8.11, 11.74, 3.99], [7.97, 10.72, 0.75], [4.3, 0.22, 9.53], [11.54, 6.25, 9.24], [12.06, 8.33, 12.85], [1.74, 4.49, 6.45], [5.7, 5.8, 10.1], [11.57, 10.54, 3.37], [8.7, 7.82, 3.71], [9.42, 12.24, 0.98], [3.62, 2.28, 3.89], [8.17, 5.69, 6.66], [10.48, 12.02, 6.81], [2.42, 7.24, 10.4], [12.26, 6.4, 13.68], [6.87, 4.49, 12.95], [13.8, 1.64, 5.76], [1.26, 6.95, 1.22], [5.34, 2.79, 7.09], [3.05, 6.41, 2.05], [11.16, 13.85, 12.03], [13.1, 12.97, 9.85], [2.42, 3.01, 10.0], [4.16, 12.58, 4.73], [3.93, 10.43, 7.22], [13.0, 0.71, 12.65], [10.66, 4.02, 11.76], [12.21, 6.89, 3.22], [1.17, 7.65, 4.79], [9.49, 1.85, 7.08], [6.34, 1.64, 11.48], [5.68, 12.84, 1.59], [0.54, 12.33, 1.62], [6.17, 10.74, 10.35], [12.04, 4.79, 6.19], [8.17, 11.33, 10.57], [2.43, 0.97, 10.09], [1.65, 3.27, 13.17]]}}, "density": {"method": "The volume that VASP's r²SCAN+rVV10 gave after the learned potential's quench.", "known_error": "It was about 4% under the measured density in 32 chalcogenide glasses and films.", "g_per_cm3": 2.91}, "thermal_conductivity": {"method": "Calculated by the harmonic theory of Allen and Feldman, in r²SCAN+rVV10 without spin, by our plane-wave PAW DFT code. That relaxed the cell's atoms again at its volume, to 0.003 eV/Å, and found its force constants by perturbation theory, at 300 eV and Γ. They were interpolated to 4×4×4 wavevectors, with the long-ranged forces of the Born charges. A mode's diffusivity sums its couplings to the others by the heat flux, and we gave that sum's delta function a Gaussian's standard deviation of 0.62 meV, which is four spacings of the lower half of the modes. The modes have Bose–Einstein statistics, and the structure is frozen at every temperature. Anharmonicity, the long free paths of sound waves, any electrons' heat and a film's interfaces are left out.", "known_error": "It usually reads low, and it failed its check on changes. For about 35 chalcogenide glasses and films at room temperature, it gave a median of about 0.75 of the measured value, and 0.6 to 1.15 for eight in ten. Most bulk selenides read about 0.7, as did Ge₂Sb₂Te₅, the best-measured film, while one laboratory's films and two Te-rich glasses mostly read high. It followed the changes among bulk Ge–Ga–Se glasses, but among like tellurides it did worse than assuming none. Other temperatures are unchecked, and many such glasses soften or crystallise below 600 K.", "at_300_k_w_per_m_k": 0.212, "along_x_y_and_z_at_300_k_w_per_m_k": [0.235, 0.266, 0.137], "by_temperature_w_per_m_k": {"100 K": 0.179, "150 K": 0.197, "200 K": 0.205, "250 K": 0.21, "300 K": 0.212, "400 K": 0.215, "500 K": 0.217, "600 K": 0.217}}, "dielectric_response": {"method": "Perturbation theory in r²SCAN+rVV10 by our DFT code, on one shifted k-point, with the ions' part from the harmonic modes at Γ. One soft mode can dominate that part in a cell.", "known_error": "These weren't checked against measurements, and defect levels in a quenched cell's gap can inflate them. In 99 chalcogenide cells the electronic constant was a median 6% above that of a method in VASP, and the static one 9%.", "electronic_dielectric_constant": 5.51, "static_dielectric_constant": 9.51, "mean_born_charges_e": {"In": 3.04, "S": -0.55}}, "notes_on_the_results": {"remarks": ["1 of the 6 melts showed Bragg peaks at first, and ended amorphous only when cooled again, faster."]}, "run_times": ["r²SCAN+rVV10 relaxation, perturbation theory with a field and Allen–Feldman sums in our DFT code (104 atoms): 697 s on 16 vCPUs (AMD EPYC)."]}